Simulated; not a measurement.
{"material": "amorphous Zn₅₂Si₃₀W₁₈ oxide", "family": "amorphous oxide semiconductors", "design": {"base": "Zn", "second": "W", "second_percent": 18, "third": "Si", "third_percent": 30, "fourth": null, "fourth_percent": 0}, "nominal_atomic_percent": {"O": 62.41, "Si": 11.28, "W": 6.77, "Zn": 19.55}, "method": "One cell of this glass, which learned potentials quenched from the melt and DFT then relaxed. One cell's values scatter about the glass's. Springs kept the hot anions from pairing. So fast a quench leaves more disorder than a real glass has, and the composition may really crystallise or unmix. VASP then calculated the cells in r²SCAN+rVV10 at one k-point, without spin. A cell counts as relaxed if no force is over 0.15 eV/Å. A learned potential proposes how the ions follow a strain or a field, and directions in which it slides are pinned. That can leave one cell's modulus a fifth too high. The moduli are Voigt's averages, an upper bound. Neighbours are counted within 1.32 times the cation's usual distance to its three nearest anions, and their means are over the cations. The mean bond length averages each kind of bond's median. The formation energy is from the elements' crystals and molecules, whose runs had their own cutoff and k-meshes, with no correction. The electrons' responses are plain r²SCAN's. The spectrum is of independent electrons on a finer mesh, with the empty bands raised by HSE06's shift. Tauc's line is fitted where α is 30,000 to 200,000 per cm, and no gap is given where it ends well below the cells' lowest transitions. The index is at 633 nm, from ε∞ in a finite field, with that spectrum's dispersion.", "check_against_measurements": {"summary": "Against measurements on dense films and bulk glasses of oxides and oxynitrides, this method's mean error, and its root-mean-square error in a change, were: density 1% low and 5% (45 cases); Young's modulus 18% low and 21% (29 cases); index 1% high and 3% (34 cases); dielectric constant κ 3% low and 37% (76 cases); Tauc gap 13% low and 23% (31 cases, and 1 with no value). Over amorphous materials of all sorts, they were 1% high and 2% for 50 bond lengths, and 1% high and 13% for 53 coordination numbers. No formation energy or thermal conductivity was compared.", "properties": {"density": {"bar": "met", "least_change_taken_as_resolved": "12%"}, "Young's modulus": {"bar": "missed, with an error in a change of 21% (23% among films), against a bar of 11% and 64% for predicting no change", "least_change_taken_as_resolved": "26%"}, "refractive index": {"bar": "missed, with an error in a change of 4.1% among films, against a bar of 3.5% and 19% for predicting no change", "least_change_taken_as_resolved": "7%"}, "dielectric constant κ": {"bar": "missed, with an error in a change of 37% (45% among films), against a bar of 15% and 90% for predicting no change", "least_change_taken_as_resolved": "57%"}, "mean bond length": {"bar": "missed, with an error in a change of 2.7% among films, against a bar of 2% and 22% for predicting no change", "least_change_taken_as_resolved": "4%"}, "mean coordination number": {"bar": "missed, with an error in a change of 13% (15% among films), against a bar of 10% and 69% for predicting no change", "least_change_taken_as_resolved": "17%"}}}, "atoms_in_the_cell": {"O": 62, "Si": 12, "W": 6, "Zn": 20}, "density_g_per_cm3": 4.65, "youngs_modulus_gpa": 70.021, "mean_coordination": 4.316, "mean_bond_length_angstrom": 1.849, "formation_energy_ev_per_atom": -2.24, "static_dielectric_constant": 8.309, "refractive_index": 1.798, "tauc_gap_ev": 4.018, "bulk_modulus_gpa": 53.391, "shear_modulus_gpa": 27.321, "electronic_dielectric_constant": 3.126, "hse06_gap_between_levels_at_gamma_ev": 3.265, "failures": [], "structure_from_the_learned_potential": {"cubic_cell_side_angstrom": 11.045, "positions_angstrom": {"O": [[2.412, 6.962, 6.078], [1.675, 10.893, 3.565], [5.135, 6.341, 5.373], [2.691, 10.762, 6.905], [1.631, 4.469, 5.749], [1.008, 10.298, 9.346], [5.715, 1.681, 9.48], [3.179, 0.843, 10.98], [10.987, 5.102, 9.928], [7.885, 8.78, 2.082], [4.611, 4.502, 1.16], [2.244, 9.631, 1.274], [0.505, 1.975, 9.959], [7.774, 1.283, 0.195], [1.659, 6.985, 10.879], [0.461, 2.796, 1.57], [4.351, 7.755, 7.865], [3.438, 2.502, 8.063], [8.02, 6.385, 3.698], [5.066, 4.062, 9.315], [9.375, 0.211, 3.409], [5.409, 7.446, 2.687], [4.789, 3.886, 6.436], [0.032, 6.335, 4.809], [9.284, 10.028, 10.727], [5.562, 1.103, 6.873], [8.702, 10.533, 6.07], [2.718, 5.726, 8.33], [0.531, 9.247, 6.027], [7.222, 8.36, 9.973], [10.02, 7.315, 0.024], [7.188, 6.182, 0.953], [6.833, 9.066, 6.719], [9.085, 9.0, 8.213], [2.424, 6.117, 3.695], [6.861, 3.621, 0.453], [9.106, 7.906, 5.754], [7.369, 10.811, 9.121], [5.105, 4.296, 3.774], [8.579, 2.667, 2.328], [7.099, 4.535, 5.42], [8.333, 2.09, 5.459], [0.108, 0.035, 1.383], [4.4, 10.666, 2.399], [0.227, 2.097, 4.489], [0.088, 0.608, 7.109], [5.681, 10.798, 0.152], [5.18, 2.105, 2.385], [1.796, 8.293, 8.198], [9.422, 3.295, 10.975], [3.776, 1.159, 4.473], [4.177, 8.946, 4.853], [4.749, 6.439, 10.54], [6.311, 0.418, 4.087], [0.036, 8.903, 2.794], [9.407, 4.344, 6.339], [7.112, 3.165, 7.572], [7.213, 5.54, 9.568], [2.865, 3.33, 2.757], [0.355, 5.253, 1.26], [3.886, 9.114, 10.443], [2.144, 3.851, 10.653]], "Si": [[2.835, 7.2, 7.636], [8.159, 2.751, 0.789], [0.19, 6.308, 11.04], [4.923, 0.841, 3.396], [1.577, 5.985, 5.092], [6.668, 0.639, 10.272], [1.033, 10.1, 2.324], [8.469, 9.057, 6.679], [4.459, 3.579, 2.47], [8.297, 9.522, 9.552], [8.023, 3.458, 6.221], [5.509, 4.81, 5.243]], "W": [[7.133, 7.218, 2.417], [3.887, 10.452, 0.63], [1.099, 10.22, 7.42], [5.339, 2.526, 7.852], [0.262, 3.505, 10.982], [5.883, 4.964, 10.612]], "Zn": [[7.859, 1.427, 3.617], [2.95, 5.591, 10.275], [5.353, 8.043, 9.511], [2.048, 1.866, 3.832], [10.969, 3.555, 5.607], [9.11, 6.032, 5.296], [8.381, 6.794, 10.411], [10.701, 8.314, 4.58], [1.861, 8.718, 10.131], [2.534, 2.156, 9.711], [10.417, 1.655, 2.652], [10.025, 0.679, 5.337], [6.797, 10.965, 5.92], [3.021, 10.377, 4.955], [1.824, 4.869, 2.349], [2.915, 4.209, 7.177], [5.273, 8.154, 6.194], [9.409, 9.931, 1.885], [3.962, 7.29, 3.966], [10.821, 0.163, 10.492]]}}, "structure_relaxed_by_dft": {"cubic_cell_side_angstrom": 11.012, "positions_angstrom": {"O": [[2.361, 6.942, 6.035], [1.674, 10.85, 3.575], [5.106, 6.302, 5.367], [2.675, 10.706, 6.865], [1.632, 4.421, 5.722], [1.024, 10.318, 9.311], [5.678, 1.672, 9.5], [3.191, 0.874, 10.997], [10.975, 5.129, 9.88], [7.831, 8.771, 2.067], [4.621, 4.506, 1.151], [2.247, 9.589, 1.276], [0.482, 2.003, 9.921], [7.791, 1.285, 0.207], [1.662, 7.004, 10.854], [0.489, 2.855, 1.584], [4.293, 7.76, 7.822], [3.398, 2.468, 8.033], [7.967, 6.369, 3.683], [5.029, 4.05, 9.267], [9.348, 0.218, 3.37], [5.354, 7.415, 2.653], [4.791, 3.84, 6.414], [11.01, 6.259, 4.766], [9.265, 10.008, 10.717], [5.548, 1.06, 6.887], [8.69, 10.465, 6.018], [2.688, 5.72, 8.3], [0.479, 9.233, 5.985], [7.206, 8.341, 9.916], [9.975, 7.34, 11.009], [7.164, 6.161, 0.921], [6.819, 9.019, 6.755], [9.101, 8.998, 8.196], [2.392, 6.061, 3.658], [6.834, 3.602, 0.431], [9.071, 7.833, 5.758], [7.368, 10.804, 9.1], [5.148, 4.26, 3.759], [8.562, 2.697, 2.336], [7.112, 4.533, 5.446], [8.304, 2.072, 5.46], [0.143, 0.075, 1.382], [4.39, 10.611, 2.42], [0.236, 2.084, 4.467], [0.074, 0.636, 7.084], [5.702, 10.747, 0.2], [5.186, 2.086, 2.356], [1.722, 8.272, 8.157], [9.399, 3.339, 10.953], [3.793, 1.164, 4.478], [4.182, 8.9, 4.829], [4.751, 6.445, 10.488], [6.315, 0.41, 4.081], [0.023, 8.872, 2.767], [9.397, 4.298, 6.401], [7.08, 3.137, 7.59], [7.205, 5.497, 9.504], [2.884, 3.301, 2.756], [0.32, 5.279, 1.246], [3.883, 9.12, 10.373], [2.151, 3.868, 10.629]], "Si": [[2.781, 7.191, 7.595], [8.143, 2.764, 0.793], [0.186, 6.341, 11.0], [4.927, 0.832, 3.386], [1.551, 5.932, 5.058], [6.659, 0.638, 10.274], [1.034, 10.069, 2.318], [8.455, 9.005, 6.67], [4.471, 3.566, 2.456], [8.287, 9.507, 9.526], [8.006, 3.428, 6.256], [5.513, 4.776, 5.239]], "W": [[7.084, 7.199, 2.391], [3.888, 10.419, 0.638], [1.072, 10.191, 7.387], [5.304, 2.494, 7.861], [0.265, 3.542, 10.94], [5.863, 4.955, 10.567]], "Zn": [[7.846, 1.441, 3.605], [2.949, 5.612, 10.248], [5.337, 8.045, 9.439], [2.065, 1.853, 3.85], [10.931, 3.503, 5.632], [9.042, 5.965, 5.298], [8.358, 6.762, 10.333], [10.646, 8.246, 4.547], [1.858, 8.736, 10.097], [2.517, 2.147, 9.704], [10.409, 1.673, 2.633], [10.019, 0.64, 5.299], [6.788, 10.934, 5.916], [3.039, 10.334, 4.931], [1.748, 4.771, 2.352], [2.911, 4.193, 7.162], [5.28, 8.106, 6.169], [9.36, 9.92, 1.851], [3.917, 7.245, 3.946], [10.792, 0.198, 10.465]]}}, "run_times": ["melt and quench on the learned potential PET-MAD-S 1.6 (with VASP's single points, to correct its pressure), 6 runs (99 to 101 atoms): 1,908 to 5,540 s each on 16 vCPUs (AMD EPYC, Intel Xeon).", "r²SCAN+rVV10 relaxation in VASP, 6 runs (99 to 101 atoms): 859 to 11,840 s each on 16 vCPUs (AMD EPYC, Intel Xeon).", "r²SCAN response to a field in VASP, 4 runs (99 to 101 atoms): 1,280 to 3,815 s each on 16 vCPUs (AMD EPYC, Intel Xeon).", "r²SCAN+rVV10 force constants in VASP, 4 runs (99 to 101 atoms): 1,350 to 2,319 s each on 16 vCPUs (AMD EPYC, Intel Xeon).", "r²SCAN+rVV10 elastic constants in VASP, 6 runs (99 to 101 atoms): 1,709 to 2,323 s each on 16 vCPUs (AMD EPYC, Intel Xeon).", "HSE06 levels in VASP, 4 runs (99 to 101 atoms): 198 to 301 s each on 16 vCPUs (AMD EPYC, Intel Xeon).", "r²SCAN optical spectrum in VASP, 4 runs (99 to 101 atoms): 1,194 to 1,649 s each on 16 vCPUs (AMD EPYC, Intel Xeon).", "r²SCAN response to a field in VASP (again, by damped steps, as the Born charges had missed their sum rule) (100 atoms): 4,837 s on 16 vCPUs (AMD EPYC)."]}